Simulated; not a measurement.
{"formula": "Ir2Cu3Zn3", "space_group": "Pmmm", "property": "relaxed structure and formation energy", "method": {"name": "r²SCAN", "program": "dft", "known_error": "On alloys and other crystals with few anions or none in our tests, it missed measured formation enthalpies by 0.05 eV per atom and volumes by 1.5% on average. Its competing phases and elements may have used any of our builds. Put on one zero, their energies agreed within 0.13 meV per atom in nine of ten, but about one magnetic run in fifty ended in another state."}, "notes": ["A learned potential took the relaxation's first steps, and DFT finished it. No distortion of lower symmetry was looked for, except any that an order of spins or orbitals brings, so the crystal may be unstable against one.", "The values with spin–orbit coupling rest on a further run, with no atom moved. All the others leave it out.", "The hull is built from a list of measured and predicted phases of these elements, in the same method. Most of those were relaxed by a learned potential and then loosely by DFT, which in a few left the potential's cell as it was.", "In our tests the cohesive energies of 22 transition metals missed by 0.4 eV per atom on average, and a compound carries its elements' errors in proportion.", "The states at the Fermi level are averaged over about 0.1 eV.", "A label such as Cu1 counts that element's sites, in the structure's order.", "The formation energy is relative to fcc Ir, fcc Cu and hcp Zn.", "Our list of phases has no other structure of this formula, so none was compared."], "values": {"formation_energy_eV_per_atom": -0.165, "energy_above_hull_meV_per_atom": 11, "cohesive_energy_eV_per_atom": 3.96, "band_gap_eV": 0.0, "states_at_fermi_level_per_eV_per_atom": 0.25, "unenhanced_sommerfeld_coefficient_mJ_per_K2_per_mol_of_atoms": 0.6, "density_g_per_cm3": 12.44, "volume_Å3_per_atom": 12.86, "magnetic_order": "none", "formation_energy_with_spin_orbit_eV_per_atom": -0.156, "band_gap_with_spin_orbit_eV": 0.0, "states_at_fermi_level_with_spin_orbit_per_eV_per_atom": 0.26, "dimensions_of_bonding": 3, "is_polar": false, "nearest_neighbours_Å": {"Cu–Cu": 2.53, "Cu–Zn": 2.54, "Ir–Zn": 2.55}, "neighbours": {"Ir": "6 Zn (4 at 2.55 and 2 at 2.57 Å), 6 Cu (2 at 2.57 and 4 at 2.88 Å) and 2 Ir at 3.09 and 3.11 Å", "Cu1": "4 Cu at 2.53 Å, 4 Ir at 2.57 Å and 4 Zn at 2.88 Å", "Cu2": "2 Cu at 2.53 Å, 6 Zn (2 at 2.54, 2 at 2.58 and 2 at 2.59 Å) and 4 Ir at 2.88 Å", "Zn1": "8 Cu (4 at 2.54 and 4 at 2.88 Å) and 4 Ir at 2.55 Å", "Zn2": "4 Ir at 2.55 Å, 4 Cu at 2.59 Å and 4 Zn at 2.88 Å", "Zn3": "4 Ir at 2.57 Å, 4 Cu at 2.58 Å and 4 Zn at 2.88 Å"}, "lowest_mixture_of_other_formulas": [{"formula": "IrCuZn2", "space_group": "P4/mmm", "share_of_atoms": 0.5, "formation_energy_eV_per_atom": -0.231, "structure_is_from": "Alexandria"}, {"formula": "IrZn", "space_group": "C2/m", "share_of_atoms": 0.25, "formation_energy_eV_per_atom": -0.24, "structure_is_from": "OQMD"}, {"formula": "Cu", "share_of_atoms": 0.25}], "energy_above_that_mixture_meV_per_atom": 11}, "structure": {"cell": {"a": 4.054, "b": 4.095, "c": 6.2}, "sites": [["Ir", "2q", 0, 0, 0.2495], ["Cu", "1e", 0, 0.5, 0], ["Cu", "2t", 0.5, 0.5, 0.2434], ["Zn", "1b", 0.5, 0, 0], ["Zn", "1d", 0.5, 0, 0.5], ["Zn", "1g", 0, 0.5, 0.5]], "relaxed_in": "r²SCAN", "before_relaxation": {"source": "a calculated one from the Alexandria database", "space_group": "Pmmm", "cell": {"a": 4.136, "b": 4.185, "c": 6.181}, "sites": [["Ir", "2q", 0, 0, 0.2486], ["Cu", "1e", 0, 0.5, 0], ["Cu", "2t", 0.5, 0.5, 0.2433], ["Zn", "1b", 0.5, 0, 0], ["Zn", "1d", 0.5, 0, 0.5], ["Zn", "1g", 0, 0.5, 0.5]]}}, "notes_on_the_results": {"notes": ["No lower state came from starting with parallel spins."]}, "run_times": {"relaxation_and_ground_state": ["The learned potential PET-MAD, first guess at the structure, which DFT may not use (8 atoms): 17 s on 4 vCPUs (AMD EPYC).", "r²SCAN single point, 5 runs (8 atoms): from 11 s (90 k-points, spin-polarised) to 23 s (864 k-points) on 4 vCPUs (AMD EPYC), summing to 77 s.", "r²SCAN relaxation, 2 runs (8 atoms): 10 s (392 k-points, 6 steps) and 11 s (864 k-points, 4 steps) on 16 vCPUs (AMD EPYC).", "r²SCAN single point with band energies (8 atoms, 400 k-points, bands at 360 k-points): 11 s on 16 vCPUs (AMD EPYC).", "r²SCAN single point with density of states (8 atoms, 245 k-points, 1,960-point k-mesh for the density of states): 8 s on 16 vCPUs (AMD EPYC).", "r²SCAN+SOC single point with density of states (8 atoms, 245 k-points, 1,960-point k-mesh for the density of states): 31 s on 16 vCPUs (AMD EPYC).", "Together these used 25 vCPU-minutes."]}}